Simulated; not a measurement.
{"formula": "Y2Cu16Zn", "space_group": "R3m", "property": "electric field gradients and quadrupole couplings", "method": {"name": "r²SCAN", "program": "dft", "known_error": "In our tests on 74 crystals, 83 quadrupole couplings of various elements lay typically 10% from the measured ones, and within 25% four times in five, though small ones can be far off."}, "notes": ["The gradients are for atoms at rest. Vzz is the tensor's principal value of largest size. A coupling is the size of eQVzz/h, for the isotope's tabulated quadrupole moment Q (Stone, IAEA, INDC(NDS)-0833, 2021). A site's number counts its element's sites in the structure's order."], "caution": "Some of these results are doubtful; see the notes after them.", "structure": {"cell": {"a": 8.467, "c": 12.41}, "sites": [["Y", "3a", 0, 0, 0], ["Y", "3a", 0, 0, 0.311], ["Cu", "3a", 0, 0, 0.5535], ["Cu", "9b", 0.1663, 0.8337, 0.4852], ["Cu", "9b", 0.1673, 0.8327, 0.1398], ["Cu", "9b", 0.1669, 0.8331, 0.8315], ["Cu", "18c", 0, 0.2959, 0.6515], ["Zn", "3a", 0, 0, 0.7502]], "relaxed_in": "r²SCAN", "starting_structure": "a calculated one from the Alexandria database"}, "values": {"sites": {"Y1": {"Vzz_1e21_V_per_m2": 1.82, "asymmetry": 0.0}, "Y2": {"Vzz_1e21_V_per_m2": 1.28, "asymmetry": 0.0}, "Cu1": {"Vzz_1e21_V_per_m2": 2.98, "asymmetry": 0.0, "Vzz_axis": "along c (towards a neighbouring Zn)", "isotope": "63Cu", "quadrupole_coupling_size_MHz": 15.9, "highest_NQR_line_MHz": 7.93}, "Cu2": {"Vzz_1e21_V_per_m2": 2.2, "asymmetry": 0.78, "Vzz_axis": "at 87° to its shortest bond (to Cu)", "isotope": "63Cu", "quadrupole_coupling_size_MHz": 11.7, "highest_NQR_line_MHz": 6.43}, "Cu3": {"Vzz_1e21_V_per_m2": -3.75, "asymmetry": 0.46, "Vzz_axis": "at right angles to c", "isotope": "63Cu", "quadrupole_coupling_size_MHz": 19.9, "highest_NQR_line_MHz": 10.3}, "Cu4": {"Vzz_1e21_V_per_m2": -3.9, "asymmetry": 0.56, "Vzz_axis": "at right angles to c", "isotope": "63Cu", "quadrupole_coupling_size_MHz": 20.7, "highest_NQR_line_MHz": 10.9}, "Cu5": {"Vzz_1e21_V_per_m2": -3.59, "asymmetry": 0.08, "Vzz_axis": "at 21° to its shortest bond (to Cu)", "isotope": "63Cu", "quadrupole_coupling_size_MHz": 19.1, "highest_NQR_line_MHz": 9.56}, "Zn": {"Vzz_1e21_V_per_m2": 1.1, "asymmetry": 0.0, "isotope": "67Zn", "quadrupole_coupling_size_MHz": 3.24, "highest_NQR_line_MHz": 0.972}}}, "ground_state": {"method": "r²SCAN", "program": "dft", "energy_above_hull_meV_per_atom": 10, "magnetic_order": "none"}, "notes_on_the_results": {"notes": ["By Löwdin's projections, Cu3's d orbitals hold 9.77 electrons, and dxy + dx²−y² − (dxz + dyz)/2 − dz² is +0.01, with z along the axis of Vzz; Cu4's d orbitals hold 9.77 electrons, and dxy + dx²−y² − (dxz + dyz)/2 − dz² is +0.01, with z along the axis of Vzz; Cu5's d orbitals hold 9.78 electrons, and dxy + dx²−y² − (dxz + dyz)/2 − dz² is +0.01, with z along the axis of Vzz. These counts move charge from anions to cations, so they compare only between sites with like neighbours, and to about 0.03 electron. A positive imbalance makes Vzz more positive, but uneven p orbitals, which aren't counted, often outweigh it.", "At Y1, Y2 and Zn, a coarser mesh of k-points may change the gradient by up to a quarter, or by 0.04 × 10²¹ V/m² where it is small."]}, "run_times": {"this_property": ["r²SCAN single point with electric field gradients, 2 runs (19 atoms): 41 s (400 k-points) and 1.7 min (864 k-points) on 16 vCPUs (Intel Xeon).", "r²SCAN single point (19 atoms, 400 k-points): 65 s on 16 vCPUs (Intel Xeon).", "Together these used 55 vCPU-minutes."]}}